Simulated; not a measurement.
{"formula": "TiFe2Ni", "space_group": "P4/mmm", "property": "band gap", "method": {"name": "HSE06, without phonons or spin–orbit coupling", "program": "dft", "known_error": "In our tests HSE06 closed several narrow gaps, of up to 0.3 eV, and an optical one of 0.75 eV. A zero can also be false where the real crystal has a lower symmetry."}, "notes": ["The remaining notes are on the crystal's structure and ground state.", "r²SCAN puts the magnetic metals Cr, Fe and Co too low in energy beside many of their compounds, so one that has been made can seem unstable, most of all where that element is among its competing phases.", "r²SCAN can give a metal moments that are too large, or that the real one lacks, and can choose the wrong order."], "values": {"band_gap_eV": 0.0}, "structure": {"cell": {"a": 3.577, "c": 3.811}, "sites": [["Ti", "1a", 0, 0, 0], ["Fe", "2e", 0, 0.5, 0.5], ["Ni", "1c", 0.5, 0.5, 0]], "relaxed_in": "r²SCAN", "starting_structure": "a calculated one from the Alexandria database"}, "ground_state": {"method": "r²SCAN", "program": "dft", "energy_above_hull_meV_per_atom": 116, "band_gap_eV": 0.0, "magnetic_order": "ferrimagnetic"}, "notes_on_the_results": {"notes": ["Neither spin has a gap at the Fermi level in HSE06."]}, "run_times": {"this_property": ["HSE06 single point with band energies (4 atoms, 384 k-points, bands at 6 k-points, spin-polarised): 23 s on 16 vCPUs (Intel Xeon).", "HSE06 single point (4 atoms, 384 k-points, spin-polarised): 15 s on 16 vCPUs (AMD EPYC).", "Together these used 10 vCPU-minutes."]}}